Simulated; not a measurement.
{"formula": "Tl3Ce3NpS8", "space_group": "R-3m", "property": "Mössbauer parameters", "of": {"nucleus": "237Np"}, "method": {"name": "r²SCAN+rVV10", "program": "dft", "known_error": "In our tests its isomer shifts missed 6 measured ones by 6 mm/s on average, of a range of 92."}, "notes": ["The parameters are for atoms at rest. They are calculated with harder PAW data than usual. Velocities are for the γ ray of 59.54 keV. The coupling is eQVzz, for the ground level's tabulated quadrupole moment Q of +3886 mb (Stone, IAEA, INDC(NDS)-0833, 2021).", "The isomer shift is against NpAl₂, from the density at the nucleus by a straight line that is fitted to the measured shifts of 6 sites. So few sites, of which only one is in a metal, make the known error itself unsure. The one of Np(VI) was missed by 16 mm/s when it was left out of the fit. We haven't compared this nucleus's calculated couplings with measured ones.", "Spin–orbit coupling is left out, which can move the gradients at and beside Tl, Ce and Np. In our tests it moved some heavy elements' by next to nothing, and Bi's in Bi₂Se₃ by over half.", "The gradients are those of the magnetic state, whose order, uneven filling of the orbitals or slight distortion can give a site a gradient or an asymmetry that the structure's symmetry forbids.", "The remaining notes are on the crystal's structure and ground state.", "r²SCAN leaves the 4f electron of trivalent Ce at the Fermi level, which can make an insulator a metal. A partly filled 4f shell has several states in r²SCAN, and a calculation can end in one that is up to 0.1 eV per atom above the lowest.", "A partly filled 5f shell has several states in r²SCAN, and a calculation can end in one that is up to 0.1 eV per atom above the lowest, with another gap and another ranking of the magnetic orders.", "The ground state's moments on neptunium are the spins alone, without the orbital moments that spin–orbit coupling brings. The real moments on neptunium, and their order, may be quite different, or they may vanish.", "r²SCAN puts the filled 5f levels of neptunium too high and the empty ones too low, so the real gap may be much wider than r²SCAN's.", "r²SCAN+rVV10 can choose the wrong magnetic order, or give one to a crystal that really has none."], "structure": {"cell": {"a": 8.318, "c": 22.163}, "sites": [["Tl", "9d", 0.5, 0, 0.5], ["Ce", "9e", 0.5, 0, 0], ["Np", "3a", 0, 0, 0], ["S", "6c", 0, 0, 0.2648], ["S", "18h", 0.1588, 0.8412, 0.0661]], "relaxed_in": "r²SCAN+rVV10", "starting_structure": "a calculated one from the Alexandria database"}, "values": {"sites": {"Np": {"isomer_shift_mm_per_s": -1, "quadrupole_coupling_mm_per_s": null}}}, "ground_state": {"method": "r²SCAN+rVV10", "program": "dft", "energy_above_hull_meV_per_atom": 43, "magnetic_order": "ferrimagnetic"}, "notes_on_the_results": {"notes": ["At Np the calculation gives a quadrupole coupling eQVzz of +24.13 mm/s, from Vzz = +12.3 along c and η = 0.12 (a coarser mesh of k-points changes it by 5.05 mm/s), with Vzz in 10²¹ V/m².", "No quadrupole coupling is given as a value, since the f shell may be partly filled, and this calculation can't be relied on for which of its orbitals are filled.", "No hyperfine field is given, since at Np it usually comes mostly from the 5f electrons' orbital moment, which needs spin–orbit coupling.", "The remaining notes are on the crystal's structure and ground state.", "Against the structure on which the magnetic orders were first compared, the lowest one's relaxation shifts atoms by up to 0.09 Å."]}, "run_times": {"this_property": ["r²SCAN+rVV10 single point with electric field gradients, with its SCF unconverged, 6 runs (15 atoms, spin-polarised, 800 eV cutoff): from 8.5 min (192 k-points) to 62 min (448 k-points) on 16 vCPUs, summing to 2.5 h.", "r²SCAN+rVV10 single point with electric field gradients, 4 runs (15 atoms, spin-polarised, 800 eV cutoff): from 11 min to 58 min (both of those: 192 k-points) on 32 vCPUs, summing to 2.0 h.", "Together these used 103 vCPU-hours."]}}